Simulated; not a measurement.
{"formula": "BaPd2Au3", "space_group": "P6/mmm", "property": "orbital make-up of the electronic states", "method": {"name": "r²SCAN, with Löwdin's projections of the states", "program": "our DFT code", "known_error": "In our tests on 61 crystals, our DFT code and VASP agreed within 0.05 eV on a centre and 1 point on a share nine times in ten, but another choice of orbitals often changes a share by 10 to 60% of itself, and typically moves a centre by 0.1 eV, or by 0.3 for an early metal's d and 0.7 for a metal's p."}, "notes": ["Our DFT code projects the states on free atoms' orbitals, made orthogonal by Löwdin's method, and our own script averages over energy, so counts and shares are approximate.", "A shell's centre is the mean energy of the middle 80% of its filled states, over all its element's atoms, and its marks are the means around their 10% and 90% points. Its count includes its share of the bonds, so a formally empty shell has one too.", "Energies are from the Fermi level, and states are counted down to −12 eV, or −17 for Ba 5p. A shell may have gaps between its marks, so its centre is a mean and needn't be a level. Weight in a distant band can pull a mark far out, and the centre too.", "Densities of states are of both spins, and are converged to about 5%, except beside narrow peaks and in dips. Those at the Fermi level are averaged over about 0.1 eV, so beside a steep edge they take in its tail.", "The empty d shell of Ba is projected on for the shares, and not for the counts.", "The d shell of Ba is wide enough to take in part of the neighbours' states, so its weight at the Fermi level can be too high.", "These states are calculated without spin–orbit coupling, which would split Au 5d and Ba 5p."], "caution": "Some of these results are doubtful; see the notes after them.", "structure": {"cell": {"a": 5.655, "c": 4.516}, "sites": [["Ba", "1a", 0, 0, 0], ["Pd", "2c", "1/3", "2/3", 0], ["Au", "3g", 0.5, 0, 0.5]], "relaxed_in": "r²SCAN", "starting_structure": "a calculated one, made by putting other elements into a structure from the Materials Project or the Crystallography Open Database and relaxing it with the learned potential PET-OMat"}, "values": {"filled_shells": {"Ba 5p": {"electrons_per_atom": 6.0, "centre_eV": -13.37, "lower_mark_eV": -13.5, "upper_mark_eV": -12.7}, "Pd 4d": {"electrons_per_atom": 9.6, "centre_eV": -2.15, "lower_mark_eV": -4.6, "upper_mark_eV": -1.1}, "Au 5d": {"electrons_per_atom": 9.7, "centre_eV": -4.37, "lower_mark_eV": -5.8, "upper_mark_eV": -2.3}}, "states_at_the_fermi_level_per_eV_per_atom": 0.26, "mean_states_per_eV_per_atom_in_ranges_from_the_fermi_level": {"−1.5 to 0 eV": 0.81, "−0.3 to 0 eV": 0.26, "0 to 0.3 eV": 0.26, "0 to 1.5 eV": 0.31}, "shares_at_the_fermi_level_percent": {"Pd 4d": 19, "Ba 5d": 13, "Au 5d": 13, "the rest": 55}, "states_at_the_fermi_level_per_eV_per_atom_of_its_element": {"Ba 5d": 0.21, "Pd 4d": 0.14, "Au 5d": 0.067}}, "ground_state": {"method": "r²SCAN", "program": "our DFT code", "energy_above_hull_meV_per_atom": 0, "magnetic_order": "none"}, "notes_on_the_results": {"notes": ["Within 1.5 eV of the Fermi level the density of states, per eV and atom and averaged over about 0.1 eV, is highest (2.58) at the lower end of that range. Within 1.5 eV of the Fermi level it is lowest (0.17) at +0.60 eV.", "The rest of the states lies in shells that aren't named, such as most elements' outer s, or in no orbital, as between the atoms. At the Fermi level it is so large that the named shells are a poor description. Most metals' empty p shells aren't projected on, so their neighbours' counts and shares take in part of that weight."]}, "run_times": {"this_property": ["Our DFT code, r²SCAN single point with density of states, 2 runs (6 atoms, 392 k-points, 2,940-point k-mesh for the density of states): 18 to 29 s each on 4 vCPUs (AMD EPYC).", "Of these, the runs added for the analysis of the shells (methods run: r²SCAN) used 72 vCPU-seconds.", "Of these, the runs added for the analysis of the Fermi level (methods run: r²SCAN) used 1.9 vCPU-minutes.", "A calculation may also rest on runs that weren't added for it."]}}